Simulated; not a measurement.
{"formula": "Mg2In2Se4S", "space_group": "P-3m1", "property": "infrared spectrum", "method": {"name": "r²SCAN+rVV10, from the harmonic vibrations at Γ and the Born charges, with the response to a field in r²SCAN", "program": "dft", "known_error": "In our tests of r²SCAN on 200 measured infrared and Raman lines of 41 crystals, half of the frequencies were within 1.6% and nine in ten within 7%, soft ones worst, but no intensity was compared with a measurement."}, "notes": ["By symmetry, the optical modes are 4A1g + 4Eg, seen in Raman spectra alone; and 4A2u + 4Eu, seen in infrared spectra alone.", "Only a few kinds of bond are examined in naming a mode's motion, so it may also stretch others.", "The lines are at their harmonic, transverse frequencies. Stability away from Γ wasn't calculated. Intensities are areas, averaged over directions and for a mole of the formula as it's written. A relative one has the largest as 100, and is null where symmetry forbids the line. Brackets give the direction of the field that is absorbed. Only the main shares of the kinetic energy are given.", "The remaining notes are on the crystal's structure and ground state.", "The gap in r²SCAN+rVV10 is typically 20 to 30% too narrow, by our tests."], "values": {"infrared_active_lines": 8, "strongest_line_cm-1": 209, "its_intensity_km_per_mol": 1205, "total_intensity_km_per_mol": 2845, "highest_polar_longitudinal_frequency_cm-1": 323, "lines": [{"frequency_cm-1": 25, "symmetry": "Eg", "relative_intensity": null, "raman_active": true, "kinetic_energy": "In 61%, Se 38%"}, {"frequency_cm-1": 28, "symmetry": "Eu (⊥ c)", "relative_intensity": 0, "raman_active": false, "kinetic_energy": "Se 56%, In 24%"}, {"frequency_cm-1": 53, "symmetry": "Eg", "relative_intensity": null, "raman_active": true, "kinetic_energy": "Se 81%, Mg 18%"}, {"frequency_cm-1": 61, "symmetry": "A1g", "relative_intensity": null, "raman_active": true, "kinetic_energy": "Se 55%, In 44%"}, {"frequency_cm-1": 104, "symmetry": "Eu (⊥ c)", "relative_intensity": 26, "raman_active": false, "kinetic_energy": "S 88%"}, {"frequency_cm-1": 147, "symmetry": "A2u (∥ c)", "relative_intensity": 0, "raman_active": false, "kinetic_energy": "Se 55%, Mg 22%, S 21%"}, {"frequency_cm-1": 177, "symmetry": "Eu (⊥ c)", "relative_intensity": 45, "raman_active": false, "kinetic_energy": "Se 61%, In 39%", "motion": "stretches In–Se"}, {"frequency_cm-1": 178, "symmetry": "Eg", "relative_intensity": null, "raman_active": true, "kinetic_energy": "Se 62%, In 38%", "motion": "stretches In–Se"}, {"frequency_cm-1": 180, "symmetry": "A1g", "relative_intensity": null, "raman_active": true, "kinetic_energy": "Se 91%"}, {"frequency_cm-1": 204, "symmetry": "A2u (∥ c)", "relative_intensity": 4, "raman_active": false, "kinetic_energy": "Se 34%, S 31%, In 27%"}, {"frequency_cm-1": 209, "symmetry": "Eu (⊥ c)", "relative_intensity": 100, "raman_active": false, "kinetic_energy": "Mg 77%, Se 21%", "motion": "stretches Mg–Se"}, {"frequency_cm-1": 220, "symmetry": "Eg", "relative_intensity": null, "raman_active": true, "kinetic_energy": "Mg 82%, Se 18%", "motion": "stretches Mg–Se"}, {"frequency_cm-1": 262, "symmetry": "A2u (∥ c)", "relative_intensity": 42, "raman_active": false, "kinetic_energy": "Se 53%, Mg 25%, In 23%", "motion": "stretches In–Se"}, {"frequency_cm-1": 267, "symmetry": "A1g", "relative_intensity": null, "raman_active": true, "kinetic_energy": "In 48%, Se 36%, Mg 16%", "motion": "stretches In–Se"}, {"frequency_cm-1": 295, "symmetry": "A2u (∥ c)", "relative_intensity": 19, "raman_active": false, "kinetic_energy": "S 42%, Mg 38%"}, {"frequency_cm-1": 313, "symmetry": "A1g", "relative_intensity": null, "raman_active": true, "kinetic_energy": "Mg 79%, Se 18%", "motion": "stretches Mg–Se"}]}, "structure": {"cell": {"a": 3.977, "c": 16.321}, "sites": [["Mg", "2d", "1/3", "2/3", 0.0901], ["In", "2d", "1/3", "2/3", 0.6745], ["Se", "2d", "1/3", "2/3", 0.403], ["Se", "2d", "1/3", "2/3", 0.8271], ["S", "1a", 0, 0, 0]], "relaxed_in": "r²SCAN+rVV10", "starting_structure": "a calculated one, made by putting other elements into a structure from the Materials Project or the Crystallography Open Database and relaxing it with the learned potential PET-OMat"}, "ground_state": {"method": "r²SCAN+rVV10", "program": "dft", "energy_above_hull_meV_per_atom": 38, "magnetic_order": "none"}, "notes_on_the_results": {"notes": ["The Born charges, as means over directions and each element's atoms, are 2.36 for Mg, 2.57 for In, −1.81 for Se and −2.64 for S. A line's dipole needn't follow from the mean Born charges, since their principal values run from −2.37 to −1.08 for Se."]}, "run_times": {"this_property": ["r²SCAN+rVV10 finite-difference Γ-point phonons with their ground state (9 atoms, 144 k-points): 56 s on 16 vCPUs (Intel Xeon).", "r²SCAN DFPT permittivity and Born charges with their ground state (9 atoms, 144 k-points, further k-points of its own for the field's response): 34 s on 16 vCPUs (AMD EPYC).", "Together these used 24 vCPU-minutes."]}}